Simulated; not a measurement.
{"formula": "ScSn5", "space_group": "Cmmm", "property": "Mössbauer parameters", "of": {"nucleus": "119Sn"}, "method": {"name": "r²SCAN", "program": "dft", "known_error": "In our tests its isomer shifts missed 27 measured ones by 0.12 mm/s on average, and its splittings were typically a quarter off, and too large for tin(II)."}, "notes": ["The parameters are for atoms at rest. Velocities are for the γ ray of 23.87 keV. The splitting has the sign of eQVzz, for the excited level's tabulated quadrupole moment Q of −132 mb (Stone, IAEA, INDC(NDS)-0833, 2021). A site's number counts its element's sites in the structure's order.", "The isomer shift is against CaSnO₃ or SnO₂, from the density at the nucleus by a straight line that is fitted to the measured shifts of 27 sites. How well it ranks similar crystals hasn't been tested.", "Spin–orbit coupling is left out, which can move the gradients at and beside Sn. In our tests it moved some heavy elements' by next to nothing, and Bi's in Bi₂Se₃ by over half.", "The remaining notes are on the crystal's structure and ground state.", "r²SCAN puts grey tin, the reference for Sn, about 0.1 eV per atom too far below white tin, the metal (against the real difference in Mehl et al., arXiv:2010.07168). So a metal's formation energy can be about 0.1 eV too high for each Sn atom, as our fit to measured intermetallics also finds, with a wide scatter. That changes its energy above the hull only where elemental Sn is a competing phase."], "caution": "The crystal's structure or ground state is in some doubt; see the notes after the results.", "values": {"sites": {"Sn1": {"isomer_shift_mm_per_s": 2.33, "quadrupole_splitting_mm_per_s": -1.61, "Vzz_1e21_V_per_m2": 19.3, "asymmetry": 0.23, "Vzz_axis": "along b"}, "Sn2": {"isomer_shift_mm_per_s": 2.65, "quadrupole_splitting_mm_per_s": -0.71, "Vzz_1e21_V_per_m2": 8.26, "asymmetry": 0.49, "Vzz_axis": "along c"}, "Sn3": {"isomer_shift_mm_per_s": 2.78, "quadrupole_splitting_mm_per_s": 0.52, "Vzz_1e21_V_per_m2": -5.83, "asymmetry": 0.67, "Vzz_axis": "along c"}}, "mean_isomer_shift_mm_per_s": 2.64}, "structure": {"cell": {"a": 4.325, "b": 15.777, "c": 4.504}, "sites": [["Sc", "2a", 0, 0, 0], ["Sn", "2c", 0.5, 0, 0.5], ["Sn", "4i", 0, 0.3486, 0], ["Sn", "4j", 0, 0.1644, 0.5]], "relaxed_in": "r²SCAN", "starting_structure": "a calculated one from the Alexandria database"}, "ground_state": {"method": "r²SCAN", "program": "dft", "energy_above_hull_meV_per_atom": 173, "magnetic_order": "none"}, "notes_on_the_results": {"notes": ["By Löwdin's projections, Sn1's valence shell holds 1.54 s and 2.72 p electrons, of which the p orbital along the axis of Vzz holds 0.72 electrons, and the two across it 1.00 each on average; Sn2's valence shell holds 1.61 s and 2.50 p electrons, of which the p orbital along the axis of Vzz holds 0.75 electrons, and the two across it 0.87 each on average; Sn3's valence shell holds 1.64 s and 2.37 p electrons, of which the p orbital along the axis of Vzz holds 0.83 electrons, and the two across it 0.77 each on average. These counts move charge from anions to cations, so they compare only between sites with like neighbours, and to about 0.03 electron. In our tests such counts followed large changes of a gradient, but not always those of about 10%. In a few test crystals an s electron was worth about +3.6 mm/s of shift, and a p electron −0.4.", "The remaining notes are on the crystal's structure and ground state.", "Started from a learned potential's guess instead, DFT relaxes the crystal into another form, with space group Cmmm and 26.25 Å³ per atom, which is 9 meV per atom lower, and which the energy above the hull doesn't count."]}, "run_times": {"this_property": ["r²SCAN single point with electric field gradients (6 atoms, 2,688 k-points): 10 s on 16 vCPUs (AMD EPYC).", "r²SCAN single point with electric field gradients (6 atoms, 1,120 k-points): 41 s on 4 vCPUs (Intel Xeon).", "r²SCAN single point (6 atoms, 540 k-points): 31 s on 4 vCPUs (Intel Xeon).", "Together these used 7.5 vCPU-minutes."]}}